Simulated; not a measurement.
{"formula": "Mn2Co", "space_group": "Cmcm", "property": "electric field gradients and quadrupole couplings", "method": {"name": "r²SCAN", "program": "dft", "known_error": "In our tests on 74 crystals, none a known magnet or with a U, 83 quadrupole couplings lay typically 10% from the measured ones, but small ones can be far off, and in four salts with nearly degenerate d orbitals Fe's Mössbauer splittings were mostly 1.6 to 3 times too large."}, "notes": ["The gradients are for atoms at rest. Vzz is the tensor's principal value of largest size. A coupling is the size of eQVzz/h, for the isotope's tabulated quadrupole moment Q (Stone, IAEA, INDC(NDS)-0833, 2021). A site's number counts its element's sites in the structure's order.", "The gradients are those of the magnetic state, whose order, uneven filling of the orbitals or slight distortion can give a site a gradient or an asymmetry that the structure's symmetry forbids. Where it makes a site's atoms differ, the largest is given. An NQR line leaves out the hyperfine field of that order, which would split it.", "The remaining notes are on the crystal's structure and ground state.", "r²SCAN puts the magnetic metals Cr, Fe and Co too low in energy beside many of their compounds, so one that has been made can seem unstable, most of all where that element is among its competing phases.", "r²SCAN can give a metal moments that are too large, or that the real one lacks, and can choose the wrong order.", "r²SCAN's large moments on Mn made several metals' volumes over 5% too large in our tests."], "caution": "Some of these results are doubtful; see the notes after them.", "structure": {"cell": {"a": 2.982, "b": 12.168, "c": 4.101}, "sites": [["Mn", "4c", 0, 0.0771, 0.25], ["Mn", "4c", 0, 0.7488, 0.25], ["Co", "4c", 0, 0.4132, 0.25]], "relaxed_in": "r²SCAN", "starting_structure": "a calculated one from the Alexandria database"}, "values": {"sites": {"Mn1": {"Vzz_1e21_V_per_m2": -1.98, "asymmetry": 0.72, "isotope": "55Mn", "quadrupole_coupling_size_MHz": 15.8, "highest_NQR_line_MHz": 4.37}, "Mn2": {"Vzz_1e21_V_per_m2": 0.83, "asymmetry": 0.6, "isotope": "55Mn", "quadrupole_coupling_size_MHz": 6.63, "highest_NQR_line_MHz": 1.87}, "Co": {"Vzz_1e21_V_per_m2": -1.32, "asymmetry": 0.96, "Vzz_axis": "along a", "isotope": "59Co", "quadrupole_coupling_size_MHz": 13.4, "highest_NQR_line_MHz": 2.59}}}, "ground_state": {"method": "r²SCAN", "program": "dft", "energy_above_hull_meV_per_atom": 63, "magnetic_order": "antiferromagnetic"}, "notes_on_the_results": {"notes": ["By Löwdin's projections, Co's d orbitals hold 7.87 electrons, and dxy + dx²−y² − (dxz + dyz)/2 − dz² is 0.00, with z along the axis of Vzz. These counts move charge from anions to cations, so they compare only between sites with like neighbours, and to about 0.03 electron. A positive imbalance makes Vzz more positive, but uneven p orbitals, which aren't counted, often outweigh it.", "At Mn1 and Mn2, a coarser mesh of k-points may change the gradient by up to a quarter, or by 0.04 × 10²¹ V/m² where it is small.", "Where the asymmetry is near 1, Vzz's sign and axis say little.", "The remaining notes are on the crystal's structure and ground state.", "The crystal's relaxation moved far from the starting structure.", "The crystal lies 63 meV per atom above another structure of this formula, one from our own calculations in space group I4/mmm."]}, "run_times": {"this_property": ["r²SCAN single point with electric field gradients, 2 runs (12 atoms, spin-polarised): 31 s (576 k-points) and 48 s (1,248 k-points) on 16 vCPUs (AMD EPYC).", "r²SCAN single point (12 atoms, 576 k-points, spin-polarised): 37 s on 16 vCPUs (AMD EPYC).", "Together these used 31 vCPU-minutes."]}}